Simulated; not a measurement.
{"formula": "Na4FeO3", "space_group": "Cc", "property": "spontaneous polarisation and its reversal", "method": {"name": "r²SCAN+U (U = 2.5 eV on Fe), by the Berry phase along a path from a relaxed non-polar structure, at 0 K", "program": "The DFT code, with our own scripts for that structure, the path, the branch and the barrier", "known_error": "In our tests on 22 ferroelectric phases, the polarisation at 0 K was typically 28% from the one measured at finite temperature and usually too high, by half or more in all five with barriers under 5 meV per atom. At worst it was 6.6 times the measured one in SrBi₂Ta₂O₉ and 3.5 times in Sn₂P₂S₆, or 1.9 and 2.3 times other published values, which we took up only after seeing those misses. No measurement tests the barrier or the field."}, "notes": ["The polarisation is the change from the reference, a non-polar structure halfway to the reversed crystal, on the one branch that the Berry phase follows over 7 points of a path from there to the crystal, which are interpolated and not relaxed. It is the charge that this route carries, and one that moves other atoms, or turns whole molecules, can give another size or the opposite sign.", "The components add as vectors along the cell's oblique axes, and so aren't projections.", "The remaining notes are on the crystal's structure and ground state.", "In our tests on oxides, the gap in r²SCAN with a U missed measured ones by 0.5 eV on average, and was about as often too wide as too narrow.", "r²SCAN+U can choose the wrong magnetic order, or give one to a crystal that really has none."], "caution": "Some of these results are doubtful; see the notes after them.", "values": {"spontaneous_polarisation_μC_per_cm2": 24.6, "switching_barrier_upper_bound_meV_per_atom": 17.9, "polar_well_depth_upper_bound_meV_per_atom": null, "ideal_switching_field_upper_bound_MV_per_cm": null, "its_components_along_the_axes_μC_per_cm2": {"a": -23.2, "c": 3.0}, "quanta_between_branches_μC_per_cm2": {"a": 74.3, "c": 55.4}, "shifts_along_the_polarisation_Å": {"Na1": 0.19, "Na2": 0.9, "Na3": 0.07, "Na4": 0.56, "Fe": 0.14, "O1": 0.4, "O2": 0.13, "O3": -0.53}, "reference_band_gap_eV": 1.95, "reference_energy_above_the_crystal_meV_per_atom": null, "reference_structure": {"space_group": "P-1", "cell": {"a": 5.903, "b": 5.979, "c": 8.159, "alpha": 70.05, "beta": 71.85, "gamma": 61.85}, "sites": [["Na", "2i", 0.0665, 0.2314, 0.4469], ["Na", "2i", 0.1109, 0.8923, 0.1486], ["Na", "2i", 0.2646, 0.4348, 0.0198], ["Na", "2i", 0.4136, 0.6167, 0.6489], ["Fe", "2i", 0.3994, 0.11, 0.7505], ["O", "2i", 0.0973, 0.4181, 0.7734], ["O", "2i", 0.2999, 0.8294, 0.3728], ["O", "2i", 0.3431, 0.8069, 0.8688]]}}, "structure": {"cell": {"a": 10.924, "b": 5.774, "c": 8.154, "beta": 113.62}, "sites": [["Na", "4a", 0, 0.1558, 0], ["Na", "4a", 0.0754, 0.2884, 0.6844], ["Na", "4a", 0.174, 0.1604, 0.4002], ["Na", "4a", 0.2698, 0.3377, 0.086], ["Fe", "4a", 0.4032, 0.148, 0.7851], ["O", "4a", 0.0673, 0.4989, 0.9254], ["O", "4a", 0.2331, 0.0105, 0.6881], ["O", "4a", 0.4468, 0.4499, 0.7367]], "relaxed_in": "r²SCAN+U (U = 2.5 eV on Fe)", "starting_structure": "a calculated one from the Materials Project"}, "ground_state": {"method": "r²SCAN+U", "program": "dft", "energy_above_hull_meV_per_atom": 0, "magnetic_order": "antiferromagnetic"}, "notes_on_the_results": {"notes": ["Relaxed with its symmetry held, the reference came out 6.3 meV per atom above the crystal. It is given with its own axes, origin and order of sites.", "The shifts of the crystal's sites run from the reference to the crystal, and are measured from the mean of the O atoms. The largest shift in any direction is 1.06 Å, of Na.", "The path has a hump, 46% of the way from the crystal to the reference. It may be far smaller or absent on a better path, and another route could be easier. Without the hump, the barrier would be the reference's own height.", "The ideal field, which is too unsure to be given as a value, came out as at most 28.6 MV/cm, from the path's steepest slope of the energy against the polarisation, with the whole crystal turning over at once. Real crystals switch at far lower fields, by moving the walls between domains, if they don't break down first.", "The path has a gap at every point that was calculated.", "With a U this crystal's electrons have several states, which weren't searched again in the reference. That could therefore lie lower, so its energy, the well's depth and the field aren't given as values. Where a reference slides back into the crystal, it is relaxed again from a symmetric filling of the orbitals, which can leave it tens of meV per atom too high.", "The remaining notes are on the crystal's structure and ground state.", "The lowest calculated mixture of competing phases rests on the fitted energy of Fe, with which that metal's compounds are usually off by 0.1 eV for each of its atoms, and seldom by over 0.3. Alloys and other metal-rich compounds of Fe are left out in r²SCAN+U, and one of them might lower the mixture."]}, "run_times": {"this_property": ["r²SCAN+U relaxation, 2 runs (32 atoms, 24 k-points, spin-polarised): 36 s (2 steps) and 72 s (7 steps) on 16 vCPUs (AMD EPYC).", "r²SCAN+U single point (32 atoms, 105 k-points, spin-polarised): 88 s on 16 vCPUs (AMD EPYC).", "r²SCAN+U single point with band energies, 2 runs (32 atoms, 105 k-points, spin-polarised): 86 s (bands at 14 k-points) and 2.4 min (bands at 91 k-points) on 16 vCPUs (AMD EPYC).", "r²SCAN+U single point with Berry-phase polarisation, 7 runs (32 atoms, 45 k-points, spin-polarised): 3.8 to 5.5 min each on 16 vCPUs, summing to 31 min.", "Together these used 10 vCPU-hours."]}}